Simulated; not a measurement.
{"formula": "B3N3Cl6", "space_group": "R3", "property": "Bader charges", "method": {"name": "r²SCAN+rVV10, with Bader's analysis of the density", "program": "our DFT code", "known_error": "In our tests on over 100 crystals, our DFT code's and VASP's mean charges of an element differed by 0.01 e in the median, and by about 0.3 e at most, in perchlorates, where our DFT code's match a calculation with all the electrons."}, "notes": ["Sites are numbered by element in the order of the structure's list, and are given only where an element's atoms differ by 0.05 e or more.", "A Bader charge is not an oxidation state: in a salt it's usually smaller, and in an alloy it also counts how the atoms share the space.", "Our own script averages the atoms' charges, and gives any maximum of the density on a bond between two like atoms of a non-metal or metalloid to those atoms.", "The remaining notes are on the crystal's structure and ground state.", "In a crystal of molecules, the gap in r²SCAN+rVV10 was typically 35 to 45% narrower than by G₀W₀ in our tests."], "values": {"mean_charges_e": {"B": 2.23, "N": -1.62, "Cl": -0.31}, "charges_of_unlike_sites_e": {"Cl1": 0.1, "Cl2": -0.72}, "mean_basin_volumes_Å3": {"B": 2.3, "N": 14.5, "Cl": 27.9}}, "structure": {"cell": {"a": 8.767, "c": 9.835}, "sites": [["B", "9b", 0.0657, 0.8755, 0], ["N", "9b", 0.1821, 0.063, 0.9993], ["Cl", "9b", 0.0674, 0.263, 0.6651], ["Cl", "9b", 0.1423, 0.7266, 0.0046]], "relaxed_in": "r²SCAN+rVV10", "starting_structure": "a measured one from the Crystallography Open Database"}, "ground_state": {"method": "r²SCAN+rVV10", "program": "our DFT code", "energy_above_hull_meV_per_atom": 309, "magnetic_order": "none"}, "notes_on_the_results": {"notes": ["The remaining notes are on the crystal's structure and ground state.", "Its volume ends 6% smaller than in the measured structure from which it began. The calculation leaves out thermal and zero-point expansion."]}, "run_times": {"this_property": ["Our DFT code, r²SCAN+rVV10 single point with Bader charges (12 atoms, 196 k-points): 31 s on 4 vCPUs (Intel Xeon)."]}}